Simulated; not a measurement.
{"formula": "Mn7Sb10O18Br8", "space_group": "P-1", "property": "band gap", "method": {"name": "HSE06, without phonons or spin–orbit coupling, but for the values that name the coupling", "program": "dft", "known_error": "We have no test on such magnets, and in our tests on 44 magnetic insulators of 3d metals HSE06 missed the measured gap by 0.7 eV on average."}, "notes": ["Whether the gap is direct is judged in the zone of the magnetic cell, which is twice as large as the crystal's primitive cell and folds its bands.", "Excitations within a partly filled d shell can absorb light far below this gap.", "That is with the moments along c, and is only an estimate, since a magnet's band edges may be other states in the two methods.", "The remaining notes are on the crystal's structure and ground state.", "r²SCAN+U+rVV10 can choose the wrong magnetic order, or give one to a crystal that really has none."], "structure": {"cell": {"a": 9.927, "b": 10.064, "c": 10.106, "alpha": 74.17, "beta": 66.01, "gamma": 65.28}, "sites": [["Mn", "1a", 0, 0, 0], ["Mn", "2i", 0.0111, 0.65, 0.874], ["Mn", "2i", 0.3454, 0.4611, 0.6022], ["Mn", "2i", 0.3548, 0.7368, 0.7008], ["Sb", "2i", 0.0149, 0.325, 0.7719], ["Sb", "2i", 0.3131, 0.7837, 0.3483], ["Sb", "2i", 0.3255, 0.4341, 0.9668], ["Sb", "2i", 0.3309, 0.1409, 0.864], ["Sb", "2i", 0.3352, 0.086, 0.4765], ["O", "2i", 0.0696, 0.5441, 0.0764], ["O", "2i", 0.0915, 0.1591, 0.9194], ["O", "2i", 0.2289, 0.2774, 0.0164], ["O", "2i", 0.2485, 0.295, 0.7084], ["O", "2i", 0.2586, 0.5628, 0.799], ["O", "2i", 0.3705, 0.9507, 0.3507], ["O", "2i", 0.4042, 0.6574, 0.5005], ["O", "2i", 0.4372, 0.9202, 0.6121], ["O", "2i", 0.4737, 0.2803, 0.8011], ["Br", "2i", 0.0242, 0.6323, 0.6072], ["Br", "2i", 0.0639, 0.9399, 0.7124], ["Br", "2i", 0.2857, 0.7849, 0.9898], ["Br", "2i", 0.3552, 0.4414, 0.3151]], "relaxed_in": "r²SCAN+U+rVV10 (U = 1.7 eV on Mn)", "starting_structure": "a measured one from the Crystallography Open Database"}, "values": {"band_gap_eV": 3.07, "gap_type": "direct", "least_direct_gap_eV": 3.07, "band_gap_with_spin_orbit_eV": 3.04, "sizes_of_the_largest_moments_within_atomic_spheres_μB": {"Mn": 4.22}}, "ground_state": {"method": "r²SCAN+U+rVV10", "program": "dft", "energy_above_hull_meV_per_atom": 0, "band_gap_eV": 2.29, "band_gap_with_spin_orbit_eV": 2.26, "magnetic_order": "antiferromagnetic"}, "notes_on_the_results": {"notes": ["The gap with spin–orbit coupling is HSE06's, less the 0.03 eV that the coupling takes from the gap in r²SCAN+U+rVV10 on this structure."]}, "run_times": {"this_property": ["HSE06 single point with band energies (86 atoms, 4 k-points, bands at 1 k-point, spin-polarised): 2.3 min on 32 vCPUs (AMD EPYC)."]}}